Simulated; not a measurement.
{"formula": "BaThAs2", "space_group": "R-3m", "property": "electric field gradients and quadrupole couplings", "method": {"name": "r²SCAN+rVV10", "program": "dft", "known_error": "In our tests on 74 crystals, 83 quadrupole couplings of various elements lay typically 10% from the measured ones, and within 25% four times in five, though small ones can be far off."}, "notes": ["The gradients are for atoms at rest. Vzz is the tensor's principal value of largest size. A coupling is the size of eQVzz/h, for the isotope's tabulated quadrupole moment Q (Stone, IAEA, INDC(NDS)-0833, 2021).", "Spin–orbit coupling is left out, which can move the gradients at and beside Th. In our tests it moved some heavy elements' by next to nothing, and Bi's in Bi₂Se₃ by over half.", "We haven't compared a gradient at Th with measurement, so the known error doesn't cover it.", "The remaining notes are on the crystal's structure and ground state.", "With spin–orbit coupling a gap in r²SCAN+rVV10 is usually too narrow, so it needn't be nearer the real one than the gap without."], "caution": "The crystal's structure or ground state is in some doubt; see the notes after the results.", "structure": {"cell": {"a": 4.411, "c": 22.535}, "sites": [["Ba", "3a", 0, 0, 0], ["Th", "3b", 0, 0, 0.5], ["As", "6c", 0, 0, 0.2379]], "relaxed_in": "r²SCAN+rVV10", "starting_structure": "a calculated one from the Open Quantum Materials Database"}, "values": {"sites": {"Ba": {"Vzz_1e21_V_per_m2": -5.72, "asymmetry": 0.0, "isotope": "137Ba", "quadrupole_coupling_size_MHz": 32.7, "highest_NQR_line_MHz": 16.3}, "Th": {"Vzz_1e21_V_per_m2": 7.05, "asymmetry": 0.0, "isotope": "229Th", "quadrupole_coupling_size_MHz": 530, "highest_NQR_line_MHz": 159}, "As": {"Vzz_1e21_V_per_m2": 1.01, "asymmetry": 0.0, "Vzz_axis": "along c", "isotope": "75As", "quadrupole_coupling_size_MHz": 7.57, "highest_NQR_line_MHz": 3.79}}}, "ground_state": {"method": "r²SCAN+rVV10", "program": "dft", "energy_above_hull_meV_per_atom": 0, "magnetic_order": "none"}, "notes_on_the_results": {"notes": ["By Löwdin's projections, As's p orbital along the axis of Vzz holds 1.31 electrons, and the two across it 1.32 each on average. These counts move charge from anions to cations, so they compare only between sites with like neighbours, and to about 0.03 electron. In our tests an imbalance of under 0.2 electron followed the gradient poorly.", "The remaining notes are on the crystal's structure and ground state.", "At its size, the gap in r²SCAN+rVV10 is typically 20 to 40% too narrow, by our tests, and can be under half the real one."]}, "run_times": {"this_property": ["r²SCAN+rVV10 single point with electric field gradients (4 atoms, 338 k-points): 10 s on 4 vCPUs (AMD EPYC).", "r²SCAN+rVV10 single point (4 atoms, 338 k-points): 11 s on 4 vCPUs (AMD EPYC).", "Together these used 84 vCPU-seconds."]}}